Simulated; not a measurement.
{"series": "on β-Si₃N₄(0001) with 6.0 NH₂ and 6.0 NH per nm²: first SiHL₃ binds at N–H and loses L as HL; and in this step NH₃ replaces the grafted group's L with NH₂, releasing HL", "what_changes": "the ligand L", "about": "These values are gathered from the members' own records, and the series may have further members that aren't given here. A pair of members is compared in the methods that have both. The methods disagree on it if two put it in opposite orders, each by more than any stated margin, and it's otherwise too close to tell if one is within that margin. Signs are counted likewise. A percentage is null where the mean size is within the margin. Agreement between methods doesn't show that they're right.", "quantities": [{"quantity": "the barrier from the lowest earlier minimum on the surface to the saddle, in eV", "methods_and_checks": ["Plane-wave PAW DFT on slabs in the DFT code, with no zero-point terms. A learned potential proposed the structures, r²SCAN+rVV10 converged them, and any other method is a single point on those. This sort of step missed our check against measurements. Against 4 measured apparent activation energies, of silanes with silica's OH and of water with Al–CH₃, with zero-point terms added, r²SCAN+rVV10 was off by 0.27 eV on average (31% of their mean size), and too low in 2. On the same structures the error was 0.26 eV (30%) in HSE06-D3(BJ), 0.28 eV (33%) in rev-vdW-DF2, 0.48 eV (56%) in RPBE. Of 5 differences over 0.3 eV between those cases, r²SCAN+rVV10 had the right sign in 3, and was off by 0.45 eV (55%) on average. One reference was measured in supercritical CO₂, and one is our slope through two measured rates. No barrier of a metal precursor, or on a nitride, was checked. As a rough test of energies, one molecule's ligand exchanges in r²SCAN+rVV10 released this share of a whole cycle's measured heat, which includes the film's condensation: 72% for Al₂O₃. RPBE has no dispersion term, so can put a state that dispersion binds, as it does a large adsorbed molecule, far too high. The methods' agreement is therefore also counted without it. A value “on a cluster” is a hybrid's on the slab, corrected to the named method on a cluster that is cut from it, and so isn't independent of that hybrid's."], "members": [{"member": "Cl", "r²SCAN+rVV10": 0.46, "CCSD(T) on a cluster": 0.52, "HSE06-D3(BJ)": 0.49, "rev-vdW-DF2": 0.41, "RPBE": 0.32, "ωB97M-V": 0.54}, {"member": "NMe₂", "r²SCAN+rVV10": 1.34, "CCSD(T) on a cluster": 1.52, "HSE06-D3(BJ)": 1.39, "rev-vdW-DF2": 1.33, "RPBE": 1.5, "ωB97M-V": 1.51}], "agreement": {"margin": 0.03, "all methods but CCSD(T) on a cluster and RPBE": {"on_each_member's_sign": {"agree": 2, "disagree": 0}, "on_each_pair's_order": {"agree": 1, "disagree": 0}}, "all methods": {"on_each_member's_sign": {"agree": 2, "disagree": 0}, "on_each_pair's_order": {"agree": 1, "disagree": 0}}, "HSE06-D3(BJ) against r²SCAN+rVV10": {"on_each_member's_sign": {"agree": 2, "disagree": 0}, "on_each_pair's_order": {"agree": 1, "disagree": 0}, "mean_difference": 0.04, "mean_absolute_difference_as_percent_of_the_mean_size": 4.4, "mean_absolute_difference_in_changes_between_members_as_percent_of_their_mean_size": 2.3}, "rev-vdW-DF2 against r²SCAN+rVV10": {"on_each_member's_sign": {"agree": 2, "disagree": 0}, "on_each_pair's_order": {"agree": 1, "disagree": 0}, "mean_difference": -0.03, "mean_absolute_difference_as_percent_of_the_mean_size": 3.3, "mean_absolute_difference_in_changes_between_members_as_percent_of_their_mean_size": 4.5}, "ωB97M-V against r²SCAN+rVV10": {"on_each_member's_sign": {"agree": 2, "disagree": 0}, "on_each_pair's_order": {"agree": 1, "disagree": 0}, "mean_difference": 0.125, "mean_absolute_difference_as_percent_of_the_mean_size": 13.9, "mean_absolute_difference_in_changes_between_members_as_percent_of_their_mean_size": 10.2}, "CCSD(T) on a cluster against r²SCAN+rVV10": {"on_each_member's_sign": {"agree": 2, "disagree": 0}, "on_each_pair's_order": {"agree": 1, "disagree": 0}, "mean_difference": 0.12, "mean_absolute_difference_as_percent_of_the_mean_size": 13.3, "mean_absolute_difference_in_changes_between_members_as_percent_of_their_mean_size": 13.6}, "RPBE against r²SCAN+rVV10": {"on_each_member's_sign": {"agree": 2, "disagree": 0}, "on_each_pair's_order": {"agree": 1, "disagree": 0}, "mean_difference": 0.01, "mean_absolute_difference_as_percent_of_the_mean_size": 16.7, "mean_absolute_difference_in_changes_between_members_as_percent_of_their_mean_size": 34.1}}}, {"quantity": "the largest rise on the whole way from the reactants to the products, any desorption included, in eV", "methods_and_checks": ["Plane-wave PAW DFT on slabs in the DFT code, with no zero-point terms. A learned potential proposed the structures, r²SCAN+rVV10 converged them, and any other method is a single point on those. This sort of step missed our check against measurements. Against 4 measured apparent activation energies, of silanes with silica's OH and of water with Al–CH₃, with zero-point terms added, r²SCAN+rVV10 was off by 0.27 eV on average (31% of their mean size), and too low in 2. On the same structures the error was 0.26 eV (30%) in HSE06-D3(BJ), 0.28 eV (33%) in rev-vdW-DF2, 0.48 eV (56%) in RPBE. Of 5 differences over 0.3 eV between those cases, r²SCAN+rVV10 had the right sign in 3, and was off by 0.45 eV (55%) on average. One reference was measured in supercritical CO₂, and one is our slope through two measured rates. No barrier of a metal precursor, or on a nitride, was checked. As a rough test of energies, one molecule's ligand exchanges in r²SCAN+rVV10 released this share of a whole cycle's measured heat, which includes the film's condensation: 72% for Al₂O₃. RPBE has no dispersion term, so can put a state that dispersion binds, as it does a large adsorbed molecule, far too high. The methods' agreement is therefore also counted without it. A value “on a cluster” is a hybrid's on the slab, corrected to the named method on a cluster that is cut from it, and so isn't independent of that hybrid's."], "members": [{"member": "Cl", "r²SCAN+rVV10": 0.92, "CCSD(T) on a cluster": 0.77, "HSE06-D3(BJ)": 0.94, "rev-vdW-DF2": 0.83, "RPBE": 0.58, "ωB97M-V": 0.82}, {"member": "NMe₂", "r²SCAN+rVV10": 1.34, "CCSD(T) on a cluster": 1.52, "HSE06-D3(BJ)": 1.39, "rev-vdW-DF2": 1.33, "RPBE": 1.5, "ωB97M-V": 1.51}], "agreement": {"margin": 0.03, "all methods but CCSD(T) on a cluster and RPBE": {"on_each_member's_sign": {"agree": 2, "disagree": 0}, "on_each_pair's_order": {"agree": 1, "disagree": 0}}, "all methods": {"on_each_member's_sign": {"agree": 2, "disagree": 0}, "on_each_pair's_order": {"agree": 1, "disagree": 0}}, "HSE06-D3(BJ) against r²SCAN+rVV10": {"on_each_member's_sign": {"agree": 2, "disagree": 0}, "on_each_pair's_order": {"agree": 1, "disagree": 0}, "mean_difference": 0.035, "mean_absolute_difference_as_percent_of_the_mean_size": 3.1, "mean_absolute_difference_in_changes_between_members_as_percent_of_their_mean_size": 7.1}, "rev-vdW-DF2 against r²SCAN+rVV10": {"on_each_member's_sign": {"agree": 2, "disagree": 0}, "on_each_pair's_order": {"agree": 1, "disagree": 0}, "mean_difference": -0.05, "mean_absolute_difference_as_percent_of_the_mean_size": 4.4, "mean_absolute_difference_in_changes_between_members_as_percent_of_their_mean_size": 19.0}, "ωB97M-V against r²SCAN+rVV10": {"on_each_member's_sign": {"agree": 2, "disagree": 0}, "on_each_pair's_order": {"agree": 1, "disagree": 0}, "mean_difference": 0.035, "mean_absolute_difference_as_percent_of_the_mean_size": 11.9, "mean_absolute_difference_in_changes_between_members_as_percent_of_their_mean_size": 64.3}, "CCSD(T) on a cluster against r²SCAN+rVV10": {"on_each_member's_sign": {"agree": 2, "disagree": 0}, "on_each_pair's_order": {"agree": 1, "disagree": 0}, "mean_difference": 0.015, "mean_absolute_difference_as_percent_of_the_mean_size": 14.6, "mean_absolute_difference_in_changes_between_members_as_percent_of_their_mean_size": 78.6}, "RPBE against r²SCAN+rVV10": {"on_each_member's_sign": {"agree": 2, "disagree": 0}, "on_each_pair's_order": {"agree": 1, "disagree": 0}, "mean_difference": -0.09, "mean_absolute_difference_as_percent_of_the_mean_size": 22.1, "mean_absolute_difference_in_changes_between_members_as_percent_of_their_mean_size": 119.0}}}, {"quantity": "the saddle's energy from the gas, in eV", "methods_and_checks": ["Plane-wave PAW DFT on slabs in the DFT code, with no zero-point terms. A learned potential proposed the structures, r²SCAN+rVV10 converged them, and any other method is a single point on those. This sort of step missed our check against measurements. Against 4 measured apparent activation energies, of silanes with silica's OH and of water with Al–CH₃, with zero-point terms added, r²SCAN+rVV10 was off by 0.27 eV on average (31% of their mean size), and too low in 2. On the same structures the error was 0.26 eV (30%) in HSE06-D3(BJ), 0.28 eV (33%) in rev-vdW-DF2, 0.48 eV (56%) in RPBE. Of 5 differences over 0.3 eV between those cases, r²SCAN+rVV10 had the right sign in 3, and was off by 0.45 eV (55%) on average. One reference was measured in supercritical CO₂, and one is our slope through two measured rates. No barrier of a metal precursor, or on a nitride, was checked. As a rough test of energies, one molecule's ligand exchanges in r²SCAN+rVV10 released this share of a whole cycle's measured heat, which includes the film's condensation: 72% for Al₂O₃. RPBE has no dispersion term, so can put a state that dispersion binds, as it does a large adsorbed molecule, far too high. The methods' agreement is therefore also counted without it. A value “on a cluster” is a hybrid's on the slab, corrected to the named method on a cluster that is cut from it, and so isn't independent of that hybrid's."], "members": [{"member": "Cl", "r²SCAN+rVV10": 0.02, "CCSD(T) on a cluster": 0.18, "HSE06-D3(BJ)": 0.06, "rev-vdW-DF2": 0.05, "RPBE": 0.58, "ωB97M-V": 0.17}, {"member": "NMe₂", "r²SCAN+rVV10": 0.95, "CCSD(T) on a cluster": 1.14, "HSE06-D3(BJ)": 1.02, "rev-vdW-DF2": 0.97, "RPBE": 1.48, "ωB97M-V": 1.13}], "agreement": {"margin": 0.03, "all methods but CCSD(T) on a cluster and RPBE": {"on_each_member's_sign": {"agree": 1, "disagree": 0, "too_close_to_tell": 1}, "on_each_pair's_order": {"agree": 1, "disagree": 0}}, "all methods": {"on_each_member's_sign": {"agree": 1, "disagree": 0, "too_close_to_tell": 1}, "on_each_pair's_order": {"agree": 1, "disagree": 0}}, "HSE06-D3(BJ) against r²SCAN+rVV10": {"on_each_member's_sign": {"agree": 1, "disagree": 0, "too_close_to_tell": 1}, "on_each_pair's_order": {"agree": 1, "disagree": 0}, "mean_difference": 0.055, "mean_absolute_difference_as_percent_of_the_mean_size": 11.3, "mean_absolute_difference_in_changes_between_members_as_percent_of_their_mean_size": 3.2}, "rev-vdW-DF2 against r²SCAN+rVV10": {"on_each_member's_sign": {"agree": 1, "disagree": 0, "too_close_to_tell": 1}, "on_each_pair's_order": {"agree": 1, "disagree": 0}, "mean_difference": 0.025, "mean_absolute_difference_as_percent_of_the_mean_size": 5.2, "mean_absolute_difference_in_changes_between_members_as_percent_of_their_mean_size": 1.1}, "ωB97M-V against r²SCAN+rVV10": {"on_each_member's_sign": {"agree": 1, "disagree": 0, "too_close_to_tell": 1}, "on_each_pair's_order": {"agree": 1, "disagree": 0}, "mean_difference": 0.165, "mean_absolute_difference_as_percent_of_the_mean_size": 34.0, "mean_absolute_difference_in_changes_between_members_as_percent_of_their_mean_size": 3.2}, "CCSD(T) on a cluster against r²SCAN+rVV10": {"on_each_member's_sign": {"agree": 1, "disagree": 0, "too_close_to_tell": 1}, "on_each_pair's_order": {"agree": 1, "disagree": 0}, "mean_difference": 0.175, "mean_absolute_difference_as_percent_of_the_mean_size": 36.1, "mean_absolute_difference_in_changes_between_members_as_percent_of_their_mean_size": 3.2}, "RPBE against r²SCAN+rVV10": {"on_each_member's_sign": {"agree": 1, "disagree": 0, "too_close_to_tell": 1}, "on_each_pair's_order": {"agree": 1, "disagree": 0}, "mean_difference": 0.545, "mean_absolute_difference_as_percent_of_the_mean_size": 112.4, "mean_absolute_difference_in_changes_between_members_as_percent_of_their_mean_size": 3.2}}}, {"quantity": "the adsorption energy, in eV", "methods_and_checks": ["Plane-wave PAW DFT on slabs in the DFT code, with no zero-point terms. A learned potential proposed the structures, r²SCAN+rVV10 converged them, and any other method is a single point on those. This sort of step missed our check against measurements. Against 4 measured apparent activation energies, of silanes with silica's OH and of water with Al–CH₃, with zero-point terms added, r²SCAN+rVV10 was off by 0.27 eV on average (31% of their mean size), and too low in 2. On the same structures the error was 0.26 eV (30%) in HSE06-D3(BJ), 0.28 eV (33%) in rev-vdW-DF2, 0.48 eV (56%) in RPBE. Of 5 differences over 0.3 eV between those cases, r²SCAN+rVV10 had the right sign in 3, and was off by 0.45 eV (55%) on average. One reference was measured in supercritical CO₂, and one is our slope through two measured rates. No barrier of a metal precursor, or on a nitride, was checked. As a rough test of energies, one molecule's ligand exchanges in r²SCAN+rVV10 released this share of a whole cycle's measured heat, which includes the film's condensation: 72% for Al₂O₃. RPBE has no dispersion term, so can put a state that dispersion binds, as it does a large adsorbed molecule, far too high. The methods' agreement is therefore also counted without it. A value “on a cluster” is a hybrid's on the slab, corrected to the named method on a cluster that is cut from it, and so isn't independent of that hybrid's."], "members": [{"member": "Cl", "r²SCAN+rVV10": -0.43, "CCSD(T) on a cluster": -0.34, "HSE06-D3(BJ)": -0.43, "rev-vdW-DF2": -0.35, "RPBE": 0.26, "ωB97M-V": -0.37}, {"member": "NMe₂", "r²SCAN+rVV10": -0.4, "CCSD(T) on a cluster": -0.38, "HSE06-D3(BJ)": -0.36, "rev-vdW-DF2": -0.36, "RPBE": -0.01, "ωB97M-V": -0.38}], "agreement": {"margin": 0.03, "all methods but CCSD(T) on a cluster and RPBE": {"on_each_member's_sign": {"agree": 2, "disagree": 0}, "on_each_pair's_order": {"agree": 0, "disagree": 0, "too_close_to_tell": 1}}, "all methods": {"on_each_member's_sign": {"agree": 0, "disagree": 1, "too_close_to_tell": 1}, "on_each_pair's_order": {"agree": 0, "disagree": 1}}, "HSE06-D3(BJ) against r²SCAN+rVV10": {"on_each_member's_sign": {"agree": 2, "disagree": 0}, "on_each_pair's_order": {"agree": 0, "disagree": 0, "too_close_to_tell": 1}, "mean_difference": 0.02, "mean_absolute_difference_as_percent_of_the_mean_size": 4.8, "mean_absolute_difference_in_changes_between_members_as_percent_of_their_mean_size": null}, "rev-vdW-DF2 against r²SCAN+rVV10": {"on_each_member's_sign": {"agree": 2, "disagree": 0}, "on_each_pair's_order": {"agree": 0, "disagree": 0, "too_close_to_tell": 1}, "mean_difference": 0.06, "mean_absolute_difference_as_percent_of_the_mean_size": 14.5, "mean_absolute_difference_in_changes_between_members_as_percent_of_their_mean_size": null}, "ωB97M-V against r²SCAN+rVV10": {"on_each_member's_sign": {"agree": 2, "disagree": 0}, "on_each_pair's_order": {"agree": 0, "disagree": 0, "too_close_to_tell": 1}, "mean_difference": 0.04, "mean_absolute_difference_as_percent_of_the_mean_size": 9.6, "mean_absolute_difference_in_changes_between_members_as_percent_of_their_mean_size": null}, "CCSD(T) on a cluster against r²SCAN+rVV10": {"on_each_member's_sign": {"agree": 2, "disagree": 0}, "on_each_pair's_order": {"agree": 0, "disagree": 0, "too_close_to_tell": 1}, "mean_difference": 0.055, "mean_absolute_difference_as_percent_of_the_mean_size": 13.3, "mean_absolute_difference_in_changes_between_members_as_percent_of_their_mean_size": null}, "RPBE against r²SCAN+rVV10": {"on_each_member's_sign": {"agree": 0, "disagree": 1, "too_close_to_tell": 1}, "on_each_pair's_order": {"agree": 0, "disagree": 0, "too_close_to_tell": 1}, "mean_difference": 0.54, "mean_absolute_difference_as_percent_of_the_mean_size": 130.1, "mean_absolute_difference_in_changes_between_members_as_percent_of_their_mean_size": null}}}, {"quantity": "the reaction energy, in eV", "methods_and_checks": ["Plane-wave PAW DFT on slabs in the DFT code, with no zero-point terms. A learned potential proposed the structures, r²SCAN+rVV10 converged them, and any other method is a single point on those. This sort of step missed our check against measurements. Against 4 measured apparent activation energies, of silanes with silica's OH and of water with Al–CH₃, with zero-point terms added, r²SCAN+rVV10 was off by 0.27 eV on average (31% of their mean size), and too low in 2. On the same structures the error was 0.26 eV (30%) in HSE06-D3(BJ), 0.28 eV (33%) in rev-vdW-DF2, 0.48 eV (56%) in RPBE. Of 5 differences over 0.3 eV between those cases, r²SCAN+rVV10 had the right sign in 3, and was off by 0.45 eV (55%) on average. One reference was measured in supercritical CO₂, and one is our slope through two measured rates. No barrier of a metal precursor, or on a nitride, was checked. As a rough test of energies, one molecule's ligand exchanges in r²SCAN+rVV10 released this share of a whole cycle's measured heat, which includes the film's condensation: 72% for Al₂O₃. RPBE has no dispersion term, so can put a state that dispersion binds, as it does a large adsorbed molecule, far too high. The methods' agreement is therefore also counted without it. A value “on a cluster” is a hybrid's on the slab, corrected to the named method on a cluster that is cut from it, and so isn't independent of that hybrid's."], "members": [{"member": "Cl", "r²SCAN+rVV10": 0.42, "HSE06-D3(BJ)": 0.45, "rev-vdW-DF2": 0.41, "RPBE": 0.46, "ωB97M-V": 0.39}, {"member": "NMe₂", "r²SCAN+rVV10": 0.12, "CCSD(T) on a cluster": 0.16, "HSE06-D3(BJ)": 0.1, "rev-vdW-DF2": 0.11, "RPBE": -0.23, "ωB97M-V": 0.15}], "agreement": {"margin": 0.03, "all methods but RPBE and CCSD(T) on a cluster": {"on_each_member's_sign": {"agree": 2, "disagree": 0}, "on_each_pair's_order": {"agree": 1, "disagree": 0}}, "all methods": {"on_each_member's_sign": {"agree": 1, "disagree": 1}, "on_each_pair's_order": {"agree": 1, "disagree": 0}}, "HSE06-D3(BJ) against r²SCAN+rVV10": {"on_each_member's_sign": {"agree": 2, "disagree": 0}, "on_each_pair's_order": {"agree": 1, "disagree": 0}, "mean_difference": 0.005, "mean_absolute_difference_as_percent_of_the_mean_size": 9.3, "mean_absolute_difference_in_changes_between_members_as_percent_of_their_mean_size": 16.7}, "rev-vdW-DF2 against r²SCAN+rVV10": {"on_each_member's_sign": {"agree": 2, "disagree": 0}, "on_each_pair's_order": {"agree": 1, "disagree": 0}, "mean_difference": -0.01, "mean_absolute_difference_as_percent_of_the_mean_size": 3.7, "mean_absolute_difference_in_changes_between_members_as_percent_of_their_mean_size": 0.0}, "ωB97M-V against r²SCAN+rVV10": {"on_each_member's_sign": {"agree": 2, "disagree": 0}, "on_each_pair's_order": {"agree": 1, "disagree": 0}, "mean_difference": 0.0, "mean_absolute_difference_as_percent_of_the_mean_size": 11.1, "mean_absolute_difference_in_changes_between_members_as_percent_of_their_mean_size": 20.0}, "RPBE against r²SCAN+rVV10": {"on_each_member's_sign": {"agree": 1, "disagree": 1}, "on_each_pair's_order": {"agree": 1, "disagree": 0}, "mean_difference": -0.155, "mean_absolute_difference_as_percent_of_the_mean_size": 72.2, "mean_absolute_difference_in_changes_between_members_as_percent_of_their_mean_size": 130.0}}}]}